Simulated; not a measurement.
{"formula": "IO2F", "space_group": "P2_12_12_1", "property": "relaxed structure and formation energy", "method": {"name": "r²SCAN+rVV10", "program": "our DFT code", "known_error": "On crystals of molecules or chains in our tests, it missed measured formation enthalpies by 0.07 eV per atom and volumes by 3% on average. Its competing phases and elements may have used one too. Put on one zero, their energies agreed within 0.13 meV per atom in nine of ten, but about one magnetic run in fifty ended in another state."}, "notes": ["A learned potential took the relaxation's first steps, and DFT finished it. No distortion of lower symmetry was looked for, except any that an order of spins or orbitals brings, so the crystal may be unstable against one.", "The values with spin–orbit coupling rest on a further run, with no atom moved. All the others leave it out. In our tests on six compounds, our DFT code and VASP differed by 0.01 eV per atom on average in the coupling's effect on the formation energy.", "The hull is built from a list of measured and predicted phases of these elements, in the same method. Most of those were relaxed by a learned potential and then loosely by DFT, which in a few left the potential's cell as it was.", "A label such as O1 counts that element's sites, in the structure's order.", "The formation energy is relative to solid I₂, O₂ molecules and F₂ molecules.", "The gap of a halide in r²SCAN+rVV10 is typically 25 to 35% too narrow, by our tests.", "With spin–orbit coupling a gap in r²SCAN+rVV10 is usually too narrow, so it needn't be nearer the real one than the gap without."], "values": {"formation_energy_eV_per_atom": -0.746, "energy_above_hull_meV_per_atom": 0, "cohesive_energy_eV_per_atom": 2.76, "band_gap_eV": 3.39, "gap_is_direct": false, "least_direct_gap_eV": 3.53, "density_g_per_cm3": 5.21, "volume_Å3_per_atom": 14.19, "magnetic_order": "none", "formation_energy_with_spin_orbit_eV_per_atom": -0.73, "band_gap_with_spin_orbit_eV": 3.1, "least_direct_gap_with_spin_orbit_eV": 3.22, "dimensions_of_bonding": 1, "is_polar": false, "nearest_neighbours_Å": {"I–O": 1.78, "I–F": 1.93}, "neighbours": {"I": "3 O (1 at 1.78, 1 at 1.83 and 1 at 2.16 Å) and 1 F at 1.93 Å", "O1": "2 I at 1.83 and 2.16 Å (144° apart)", "O2": "1 I at 1.78 Å", "F": "1 I at 1.93 Å"}, "lowest_mixture_of_other_formulas": [{"formula": "I2O5", "space_group": "P2_1/c", "share_of_atoms": 0.583, "formation_energy_eV_per_atom": -0.289, "structure_is_from": "the Materials Project"}, {"formula": "IOF3", "space_group": "P2_12_12_1", "share_of_atoms": 0.417, "formation_energy_eV_per_atom": -1.33, "structure_is_from": "the Materials Project"}], "energy_above_that_mixture_meV_per_atom": -23}, "structure": {"cell": {"a": 5.341, "b": 5.613, "c": 7.572}, "sites": [["I", "4a", 0.2092, 0.1071, 0.1677], ["O", "4a", 0.0696, 0.4479, 0.2567], ["O", "4a", 0.1031, 0.1682, 0.9488], ["F", "4a", 0.1313, 0.1793, 0.5808]], "relaxed_in": "r²SCAN+rVV10", "before_relaxation": {"source": "a measured one from the Crystallography Open Database", "space_group": "P2_12_12_1", "cell": {"a": 5.442, "b": 5.667, "c": 7.69}, "sites": [["I", "4a", 0.2053, 0.1001, 0.1644], ["O", "4a", 0.0631, 0.4463, 0.2569], ["O", "4a", 0.1046, 0.1642, 0.9502], ["F", "4a", 0.1341, 0.1779, 0.5846]]}}, "measured": ["Measured at 173 K: a = 5.442 Å, b = 5.667 Å and c = 7.690 Å (Inorganic Chemistry, 2001; COD 4320644). The relaxed volume is 4.3% smaller. In the measured cell, the relaxed fractional coordinates put every atom within 0.06 Å of its measured place."], "notes_on_the_results": {"notes": ["Through its 3 O and 1 F, I shares corners with 2 I (I–O–I 144°).", "The strongest bonds, judged by their lengths, form chains, and the shortest contact between those is I–O at 2.61 Å.", "An estimate puts this formula's other structure higher. It rests on a stored DFT result in our DFT code's r²SCAN, shifted by a fit to the scale of our DFT code's r²SCAN+rVV10. Only the shift depends on a structure that a learned potential relaxed. The nearest is in space group Cc, and is estimated to lie about 45 meV per atom higher.", "The relaxed crystal is itself among the listed phases, one from the Materials Project, and the Materials Project or the COD lists a sample in its space group.", "No moments survive from a start with parallel spins.", "The band gap is indirect, from a point near k = (0, 0, 0.42) to Γ. The least direct gap lies at Γ. Here k is in the reciprocal axes of the conventional cell."]}, "run_times": {"relaxation_and_ground_state": ["The learned potential PET-MAD, first guess at the structure, which DFT may not use (16 atoms): 12 s on 4 vCPUs (AMD EPYC).", "Our DFT code, r²SCAN+rVV10 single point, 2 runs (16 atoms, 36 k-points): 19 s (spin-polarised) and 20 s on 4 vCPUs (AMD EPYC).", "Our DFT code, r²SCAN+rVV10 relaxation (16 atoms, 36 k-points, 11 steps): 34 s on 4 vCPUs (AMD EPYC).", "Our DFT code, r²SCAN+rVV10 relaxation (16 atoms, 180 k-points, 2 steps): 12 s on 16 vCPUs (AMD EPYC).", "Our DFT code, r²SCAN+rVV10 single point with band energies (16 atoms, 36 k-points, bands at 73 k-points): 13 s on 16 vCPUs (AMD EPYC).", "Our DFT code, r²SCAN+rVV10 single point with band energies, 2 runs (16 atoms, 36 k-points): 16 s (bands at 7 k-points) and 21 s (bands at 8 k-points) on 4 vCPUs (AMD EPYC).", "Our DFT code, r²SCAN+rVV10+SOC single point with band energies, 2 runs (16 atoms, 36 k-points): 15 s (with a search for the band edges over many further k-points) and 18 s (bands at 15 k-points) on 16 vCPUs (AMD EPYC).", "Together these used 24 vCPU-minutes."]}}